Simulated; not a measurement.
{"formula": "BaFe2OS2", "space_group": "Pmmn", "property": "band gap and magnetic moments under pressure", "method": {"name": "r²SCAN, from cells of slightly less and more volume with the shape and atoms relaxed, at 0 K", "program": "dft", "known_error": "In our tests of r²SCAN on nine mostly stiff crystals without moments, the gap's dE/d ln V was on average 1.0 eV from the measured one and its dE/dP 7 meV per GPa, though a soft crystal's error per GPa can be many times that, and those tests say nothing of a magnet's slopes."}, "notes": ["The remaining notes are on the crystal's structure and ground state.", "r²SCAN can choose the wrong magnetic order, or give one to a crystal that really has none.", "r²SCAN puts the magnetic metals Cr, Fe and Co too low in energy beside many of their compounds, so this crystal's energy above the hull may be too high."], "caution": "The crystal's structure or ground state is in some doubt; see the notes after the results.", "structure": {"origin_choice": 2, "cell": {"a": 3.956, "b": 9.447, "c": 6.528}, "sites": [["Ba", "2a", 0.25, 0.25, 0.011], ["Fe", "4e", 0.25, 0.5729, 0.3872], ["O", "2b", 0.25, 0.75, 0.2607], ["S", "4e", 0.25, 0.5405, 0.7374]], "relaxed_in": "r²SCAN", "starting_structure": "a calculated one from the Materials Project"}, "values": {"gap_slope_with_pressure_meV_per_GPa": -39.2, "gap_slope_with_log_volume_eV": 2.14, "least_direct_gap_slope_with_log_volume_eV": 2.26, "log_moment_slope_with_log_volume": 0.23, "hydrostatic_bulk_modulus_GPa": 54.5}, "ground_state": {"method": "r²SCAN", "program": "dft", "energy_above_hull_meV_per_atom": 16, "band_gap_eV": 0.56, "magnetic_order": "antiferromagnetic"}, "notes_on_the_results": {"notes": ["With 2% less and more volume (steps of 0.02 in ln V), and the shape and atoms relaxed, in the same magnetic order, the pressure changes by +1.15 and −1.03 GPa, which is a bulk modulus of 54.5 GPa. Each 1% of volume changes a by 0.33%, b by 0.29% and c by 0.39%.", "The r²SCAN gap changes by −40 meV when squeezed and by +45 meV when stretched, so dE/d ln V is 2.14 eV and dE/dP is −39.2 meV per GPa.", "The least direct gap changes by −43 meV when squeezed and by +47 meV when stretched, so its dE/d ln V is 2.26 eV and its dE/dP is −41.4 meV per GPa.", "The integral of the spin density's size, which is 1.19 μB per atom, changes by −0.49% when squeezed and by +0.44% when stretched, so d ln m/d ln V is 0.23.", "The remaining notes are on the crystal's structure and ground state.", "In its magnetic order, a distortion strains the crystal by up to 0.8% and shifts atoms by up to 0.04 Å, which is averaged out in the structure that is given.", "Without a U, the gap in r²SCAN of a compound with moments on an open d shell can be several times too narrow."]}, "run_times": {"this_property": ["r²SCAN relaxation in a fixed cell, 9 runs (24 atoms, 80 k-points, spin-polarised): from 33 s (2 steps) to 65 s (4 steps) on 16 vCPUs (AMD EPYC), summing to 7.2 min.", "r²SCAN single point with band energies, 3 runs (24 atoms, 80 k-points, spin-polarised): from 30 s (bands at 30 k-points) to 48 s (bands at 70 k-points) on 16 vCPUs (AMD EPYC), summing to 1.9 min.", "Together these used 2.4 vCPU-hours."]}}